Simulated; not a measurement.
{"formula": "Cs3ReO5", "space_group": "Cmcm", "property": "lattice thermal conductivity", "of": {"temperature_K": 300}, "method": {"name": "the phonons' Boltzmann equation with three-phonon, four-phonon and isotope scattering, and wave-like tunnelling between branches, on forces from r²SCAN", "program": "The DFT code, phono3py 4.13 and FourPhonon 1.3, with our own scripts for the force constants", "known_error": "In our tests near 300 K, some in PBEsol, crystals that were too anharmonic for this method or had imaginary modes came out at 0.3 to 4 times the measured value."}, "notes": ["The crystal is taken as perfectly ordered, and any mixing of its elements on one kind of site, as in a solid solution, would usually lower the conductivity, and greatly if their masses differ widely.", "An element's sites are numbered in the order in which the structure lists them.", "Wavevectors q are in the reciprocal axes of the conventional cell.", "The values leave out spin–orbit coupling.", "The remaining notes are on the crystal's structure and ground state.", "The gap in r²SCAN is typically 20 to 30% too narrow, by our tests."], "caution": "Some of these results are doubtful; see the notes after them.", "values": {"conductivity_W_per_m_K": null}, "structure": {"cell": {"a": 9.739, "b": 8.764, "c": 9.137}, "sites": [["Cs", "4c", 0, 0.1986, 0.25], ["Cs", "8e", 0.2684, 0, 0], ["Re", "4c", 0, 0.7442, 0.25], ["O", "4c", 0, 0.5395, 0.25], ["O", "8f", 0, 0.1587, 0.5772], ["O", "8g", 0.1901, 0.7498, 0.25]], "relaxed_in": "r²SCAN", "starting_structure": "a calculated one from the Materials Cloud three-dimensional crystals database, as copied in the data set Massive Atomic Diversity"}, "ground_state": {"method": "r²SCAN", "program": "dft", "energy_above_hull_meV_per_atom": 0, "magnetic_order": "none"}, "notes_on_the_results": {"notes": ["The conductivity isn't settled, since at 300 K the calculated widths of its phonons are on average 41.2% of their frequencies, counting none as over 100%, and we trust this perturbation theory only up to 8%. Without four-phonon scattering, whose calculated rates are unsure once they are so high, the mean width would be 8.8%. The fitted force constants give no imaginary phonon.", "The solution itself came to 0.46 W/(m K), as a mean over directions. That and the figures below may be far off, and count as no values. In our tests, crystals that were too anharmonic mostly came out at 0.4 to 0.9 times their measured conductivities, but CuI at 4 times. The force constants were fitted to the forces in 78 randomly displaced supercells, with Born charges found by perturbation theory with r²SCAN.", "By direction, the solution came to 0.39 W/(m K) along a, 0.46 along b and 0.52 along c.", "The heat capacity is 1.58 MJ/(m³ K). In displacements as large as classical thermal motion's, the cubic forces are 17% of the harmonic ones. The strongest bonds set that figure, which says little of a loosely held atom. Over all the modes, most of which carry little heat, the phonons' widths are on average 41.2% of their frequencies, and would be 8.8% without four-phonon scattering. Four-phonon collisions make 54% of the scattering of those that carry the heat.", "Half of the heat is carried by phonons below 56 cm⁻¹, and nine tenths below 672, in a spectrum that reaches 878 and whose widest gap runs from 470 to 642. Half is carried by free paths of over 1.3 nm, in modes that hold 1.5% of the heat capacity. Half is carried by phonons that are faster than 1.6 km/s, and half by those that live longer than 0.85 ps. These medians follow whichever modes still carry the heat, so more scattering can raise them.", "By frequency, in steps of 100 cm⁻¹ from zero, the shares of the heat are 63, 3, 1, 14, 5, 0 and 12%, with 2% above 700. By branch, counted from the lowest at each wavevector, the first 6 carry 6, 29, 6, 2, 2 and 1%, and the other 48 together 54%.", "These are the 8 modes with the largest shares of the heat on this mesh of 350 wavevectors, each with its number of equivalent wavevectors, its frequency, speed and lifetime, and their joint share: branch 2 at q = (0, 1/7, 0), ×2, 9 cm⁻¹, 1.6 km/s, 24 ps, 4.8%; branch 2 at q = (0, 0, 1/5), ×2, 13 cm⁻¹, 1.8 km/s, 12 ps, 4.8%; branch 2 at q = (1/5, 0, 0), ×2, 11 cm⁻¹, 1.6 km/s, 8.9 ps, 2.5%; branch 2 at q = (0, 1/7, 1/5), ×4, 16 cm⁻¹, 1.8 km/s, 4.2 ps, 2.5%; branch 1 at q = (1/5, 0, 0), ×2, 11 cm⁻¹, 1.6 km/s, 9.3 ps, 2.4%; branch 2 at q = (1/5, 1/7, 0), ×4, 14 cm⁻¹, 1.6 km/s, 5.7 ps, 2.4%; branch 2 at q = (0, 2/7, 1/5), ×4, 23 cm⁻¹, 1.8 km/s, 4.3 ps, 1.9%; branch 48 at q = (1/5, 1/7, 0), ×4, 694 cm⁻¹, 9.6 km/s, 0.35 ps, 1.6%. The modes nearest Γ also stand for the longer waves that the mesh misses, so their shares, and those of the lowest frequencies, depend on the mesh. The four-phonon rates are sampled at random, so the lifetime and share of a mode that is scattered mostly that way can be far off.", "It would be 64% higher without four-phonon scattering, the same with one isotope of each element, and the same by relaxation times, which treat every collision as resisting the flow. Tunnelling between modes gives 75% of it, or 0.34 W/(m K), which is left out of the shares of the heat above. Our own correction for the longest sound waves, which phono3py's mesh samples poorly, gives 3% of the conductivity. In grains of 100 nm, whose walls scatter every phonon, it is 0.45 W/(m K), or 98% as much. That includes 0.34 W/(m K) of tunnelling, which was calculated again with the walls' scattering added to the modes' widths. Of the heat in those grains, tunnelling aside, half is carried below 61 cm⁻¹ and nine tenths below 672, and the lowest three branches carry 38%. With tunnelling, the conductivity within such a grain is 0.39 W/(m K) along a, 0.45 along b and 0.51 along c. Tunnelling isn't calculated again for the mean values without four-phonon scattering and with one isotope of each element, but is held at 0.34 W/(m K).", "By the fitted force constants, the lowest optical mode at Γ is 40 cm⁻¹, with 51% of its kinetic energy on Cs (50% on Cs1), 37% on O (33% on O2) and 12% on Re; and the lowest mode of the waves that double the cell, at the zone-boundary point q = (1, 0, 0), is 8 cm⁻¹, with 47% of its kinetic energy on Cs (36% on Cs2 and 11% on Cs1) and 45% on O (27% on O2 and 15% on O1). Under 40 cm⁻¹ the fit can be off by tens of cm⁻¹, and can hide a weak instability. A mode can be low because its atoms are heavy, so these shares needn't show which atom is held most loosely.", "At 300 K its phonons are strongly damped. Heat then also shifts their frequencies, which is left out, and can change the value by a third or more.", "Its harmonic spectrum, by frozen waves, leaves it unsettled whether any mode is imaginary. The lowest came out at 2i cm⁻¹ at q = (0, 4/5, 0)."]}, "run_times": {"this_property": ["Drawing of randomly displaced supercells: 2 s on 4 vCPUs (AMD EPYC).", "r²SCAN single point, 62 runs: from 9 s (90 atoms, 2 k-points) to 26 s (90 atoms, 4 k-points) on 16 vCPUs (AMD EPYC), summing to 15 min.", "r²SCAN single point, 20 runs: from 20 s to 29 s (both of those: 54 atoms, 4 k-points) on 4 vCPUs (AMD EPYC), summing to 8.3 min.", "r²SCAN DFPT permittivity and Born charges with their ground state (18 atoms, 32 k-points, further k-points of its own for the field's response): 22 s on 16 vCPUs (AMD EPYC).", "phono3py and FourPhonon, phonon Boltzmann transport with three-phonon scattering and randomly sampled four-phonon processes, after a fit of force constants to given forces (18 atoms, 350 three-phonon q-points): 2.9 min on 16 vCPUs (Intel Xeon).", "Together these used 5.5 vCPU-hours."]}}